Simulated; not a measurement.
{"formula": "TiV3O9", "space_group": "Cc", "property": "piezoelectric response", "method": {"name": "r²SCAN+U (U = 1.4 eV on Ti and 1 eV on V), from the Berry phases and stresses of strained cells, the Born charges and the vibrations at Γ, at 0 K, with those charges from Berry phases, and with the electronic permittivity in HSE06, in its magnetic order", "program": "dft", "known_error": "In our tests of r²SCAN on three crystals like wurtzite, d₃₃ was 2 to 20% from the measured one, and a soft crystal's coefficients, or those whose electrons' and atoms' parts largely cancel, can be much further off; none of those tests was on a magnet."}, "notes": ["Perturbation theory here doesn't take r²SCAN with spin, so the electronic permittivity, on which k² and g rest in part, is HSE06's. In our tests HSE06's electronic permittivity was 5% below the measured one in MnO, and 7 to 25% below PBEsol+U's in four oxides.", "The coefficients are the independent ones of one domain, in Voigt's notation, with x along a and y in the plane of a and b. e is for a held strain, and d for a free crystal.", "The remaining notes are on the crystal's structure and ground state.", "r²SCAN+U can choose the wrong magnetic order, or give one to a crystal that really has none.", "A U can give moments to a compound with one d electron that really has none, as it does the metal SrVO₃, and VO₂, whose ions really pair."], "caution": "Some of these results are doubtful; see the notes after them.", "structure": {"cell": {"a": 14.106, "b": 6.979, "c": 10.124, "beta": 126.38}, "sites": [["Ti", "4a", 0, 0.2448, 0], ["V", "4a", 0.122, 0.4045, 0.813], ["V", "4a", 0.2529, 0.0284, 0.7527], ["V", "4a", 0.3684, 0.3984, 0.6767], ["O", "4a", 0.016, 0.355, 0.8392], ["O", "4a", 0.0832, 0.4531, 0.1502], ["O", "4a", 0.1428, 0.1008, 0.0914], ["O", "4a", 0.1919, 0.1824, 0.8141], ["O", "4a", 0.2449, 0.4921, 0.5018], ["O", "4a", 0.3278, 0.1636, 0.6968], ["O", "4a", 0.3495, 0.1224, 0.4046], ["O", "4a", 0.4087, 0.4691, 0.3404], ["O", "4a", 0.4776, 0.381, 0.6549]], "relaxed_in": "r²SCAN+U (U = 1.4 eV on Ti and 1 eV on V)", "starting_structure": "a calculated one from the Alexandria database"}, "values": {"largest_longitudinal_e_C_per_m2": 0.32, "largest_longitudinal_d_pC_per_N": 5.2, "largest_shear_d_pC_per_N": 10.5, "size_of_hydrostatic_d_pC_per_N": null, "largest_longitudinal_g_mV_m_per_N": 21.7, "largest_thickness_coupling_k2_percent": 0.7, "largest_shear_thickness_coupling_k2_percent": 1.2, "largest_clamped_film_e31f_C_per_m2": 0.4, "largest_harvesting_figure_GPa": 0.6, "e_C_per_m2": {"e11": -0.24, "e12": -0.16, "e13": 0.01, "e15": -0.1, "e24": 0.02, "e26": 0.11, "e31": -0.31, "e32": -0.14, "e33": 0.23, "e35": 0.14}, "d_pC_per_N": {"d11": -3.9, "d12": -1.1, "d13": 1.7, "d15": -3.6, "d24": 0.9, "d26": 2.8, "d31": -4.3, "d32": -2.2, "d33": 4.6, "d35": 1.5}, "elastic_constants_GPa": {"C11": 67.3, "C12": 28.0, "C13": 11.6, "C22": 93.5, "C23": 36.9, "C33": 73.9, "C44": 19.3, "C55": 41.5, "C66": 40.3, "C15": -8.3, "C25": 5.0, "C35": 10.9, "C46": 1.0}}, "ground_state": {"method": "r²SCAN+U", "program": "dft", "energy_above_hull_meV_per_atom": 46, "magnetic_order": "ferromagnetic", "kind_of_order_is_decided_in_this_method": false}, "notes_on_the_results": {"notes": ["The longitudinal e is largest in size along (x, y, z) = (0.96, 0.00, 0.28), at −0.32 C/m². Of that, +0.04 comes from the electrons with the atoms held, and −0.36 from the atoms' shifts, to which the vibration at 193 cm⁻¹ (72% O and 22% V, by kinetic energy) gives −0.50.", "A plate's most nearly longitudinal thickness vibration has a coupling k² of up to 0.7%, with the plate's normal along (x, y, z) = (0.98, 0.00, 0.22). Along it, the static permittivity with the cell held is 26.5, and the stiffness against stretching is 64 GPa. A shear thickness vibration's k² is up to 1.2%, with the normal along (x, y, z) = (0.71, 0.00, 0.70). Its motion is along (x, y, z) = (0.83, 0.00, −0.56), with an e of 0.29 C/m² in size and a stiffness at zero field of 27.5 GPa. The static permittivity along that normal is 28.6.", "In a film that its substrate holds in the plane, the transverse coefficient e₃₁,f, which is the charge on its faces for a stretch in the plane, is up to 0.40 C/m² in size, with the film's normal along (x, y, z) = (0.32, 0.19, 0.93). With that normal, e₃₁,f is −0.40 C/m² for a stretch along (x, y, z) = (0.89, −0.41, −0.22), against −0.24 for one across that. Of the −0.40, −0.01 comes from the electrons with the atoms held, and −0.39 from the atoms' shifts, to which the vibration at 193 cm⁻¹ (72% O and 22% V, by kinetic energy) gives −0.47. The harvesting figure e₃₁,f²/ε is up to 0.6 GPa, with the normal along (x, y, z) = (0.34, 0.23, 0.91), where the film's relative permittivity is 30.3.", "In size, the largest longitudinal d is 5.2 pC/N, along (x, y, z) = (0.96, 0.00, 0.28). The largest voltage coefficient g of a plate with electrodes on its faces, which is d over the free crystal's permittivity, both along its normal, is 21.7 mV m/N, along (x, y, z) = (0.96, 0.00, 0.27). The largest shear coefficient of any cut is 10.5 pC/N in size, with the field along (x, y, z) = (0.65, 0.00, 0.76), and the shear in a plane that contains the field. The hydrostatic coefficient is too unsure to count as a result, since a small error in the forces would change it by more than a quarter.", "Those oversensitive figures came out as follows: the hydrostatic coefficient 3.7 pC/N.", "For comparison, the crystal was relaxed again and calculated wholly in PBEsol, with a U of 2.4 eV on V. Its volume there is 0.9% larger. That gives a largest longitudinal e of 0.36 C/m² and d of 6.1 pC/N. That relaxation, and any run in PBEsol with phonons or Berry phases, count in this record's times, but not in its values.", "The remaining notes are on the crystal's structure and ground state.", "The magnetic order is undecided, since the lowest states are too close to rank with confidence."]}, "run_times": {"this_property": ["r²SCAN+U finite-difference Γ-point phonons with their ground state (26 atoms, 108 k-points, spin-polarised): 2.1 h on 16 vCPUs (AMD EPYC).", "r²SCAN+U single point with Berry-phase polarisation, 79 runs (26 atoms, 6×6×6 k-mesh, spin-polarised): 6.4 to 13 min each on 16 vCPUs (AMD EPYC), summing to 11 h.", "r²SCAN+U single point with Berry-phase polarisation, 9 runs (26 atoms, 7×7×7 k-mesh, spin-polarised): 6.5 to 12 min each on 32 vCPUs (AMD EPYC), summing to 83 min.", "HSE06 single point (26 atoms, 24 k-points, spin-polarised): 12 min on 16 vCPUs (AMD EPYC).", "HSE06 DFPT permittivity and Born charges with their ground state (26 atoms, 24 k-points, spin-polarised): 2.1 h on 32 vCPUs (AMD EPYC).", "PBEsol+U single point, 2 runs (26 atoms, 30 k-points, spin-polarised): 36 to 41 s each on 4 vCPUs (AMD EPYC).", "PBEsol+U single point, 2 runs (26 atoms, spin-polarised): 38 s (108 k-points) and 40 s (128 k-points) on 16 vCPUs (AMD EPYC).", "PBEsol+U search for the lowest filling of the orbitals (26 atoms, 12 k-points, spin-polarised, light settings): 4.6 min on 4 vCPUs (AMD EPYC).", "PBEsol+U relaxation (26 atoms, 48 k-points, spin-polarised, 8 steps): 53 s on 16 vCPUs (AMD EPYC).", "PBEsol+U single point with band energies, 2 runs (26 atoms, 108 k-points, spin-polarised): 45 s (bands at 17 k-points) and 76 s (bands at 108 k-points) on 16 vCPUs (AMD EPYC).", "PBEsol+U DFPT Γ-point phonons, permittivity and Born charges with their ground state (26 atoms, 108 k-points, 432-point k-mesh for the field's response in a reduced basis, spin-polarised): 59 min on 32 vCPUs (AMD EPYC).", "PBEsol+U single point with Berry-phase polarisation, 9 runs (26 atoms, 7×7×7 k-mesh, spin-polarised): 6.6 to 12 min each on 32 vCPUs (AMD EPYC), summing to 79 min.", "Together these used 404 vCPU-hours."]}}